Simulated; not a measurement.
{"formula": "K2CeAcO4", "space_group": "P2/m", "property": "orbital make-up of the electronic states", "method": {"name": "r²SCAN+U (U = 1 eV on Ce), with Löwdin's projections of the states", "program": "dft", "known_error": "We haven't tested it with a U on an f shell, and without a U another choice of orbitals often changes a share by 10 to 60% of itself, and typically moves a centre by 0.1 eV, or by 0.3 for an early metal's d and 0.7 for a metal's p."}, "notes": ["The DFT code projects the states on free atoms' orbitals, made orthogonal by Löwdin's method, and our own script averages over energy, so counts and shares are approximate.", "A shell's centre is the mean energy of the middle 80% of its filled states, over all its element's atoms, and its marks are the means around their 10% and 90% points. Its count includes its share of the bonds, so a formally empty shell has one too.", "What a shell has below the lowest energy that is counted, as in the 2s bands of N, O and F, is left out, so its count can be short.", "Energies are from the valence-band top, and states are counted down to −12 eV, or −17 for K 3p. A shell may have gaps between its marks, so its centre is a mean and needn't be a level. Weight in a distant band can pull a mark far out, and the centre too.", "The U lowers the filled states of the shell that it acts on and raises the empty ones, so these figures depend on its size.", "The shares of the highest filled and the lowest empty state are means over any states that are degenerate with them. Those within 0.3 eV can differ, since a flatter band nearby can outweigh that state.", "The rest of the states lies in shells that aren't named, such as most elements' outer s, or in no orbital, as between the atoms. At the lowest empty state it is so large that the named shells are a poor description. Most metals' empty p shells aren't projected on, so their neighbours' counts and shares take in part of that weight.", "The d shells of Ce and Ac are wide enough to take in part of the neighbours' states, so their weight in the filled states can be too high.", "The f shell of Ac is empty in the free atom, so its count is mixed in from other states, and its weight in the filled states depends much on the projection.", "These states are calculated without spin–orbit coupling, which would split Ce 4f.", "The remaining notes are on the crystal's structure and ground state.", "In our tests on UO₂, CeO₂ and CeF₃, the gap in r²SCAN+U was about 1 to 3 eV too narrow (against the measured gaps in Chen and Kaltsoyannis, J. Phys. Chem. C 126, 11426, 2022; Lukens et al., Chemical Science, 2023; and Itoh et al., Journal of Luminescence, 2009).", "r²SCAN+U can choose the wrong magnetic order, or give one to a crystal that really has none."], "caution": "The crystal's structure or ground state is in some doubt; see the notes after the results.", "values": {"filled_shells": {"K 3p": {"electrons_per_atom": 5.9, "centre_eV": -15.21, "lower_mark_eV": -15.5, "upper_mark_eV": -14.9}, "Ce 5d": {"electrons_per_atom": 1.2, "centre_eV": -4.09, "lower_mark_eV": -4.6, "upper_mark_eV": -3.1}, "Ce 4f": {"electrons_per_atom": 1.2, "centre_eV": -0.36, "lower_mark_eV": -3.3, "upper_mark_eV": 0.0}, "Ac 6d": {"electrons_per_atom": 1.1, "centre_eV": -4.06, "lower_mark_eV": -4.6, "upper_mark_eV": -3.2}, "Ac 5f": {"electrons_per_atom": 0.4, "centre_eV": -3.47, "lower_mark_eV": -4.3, "upper_mark_eV": -2.9}, "O 2p": {"electrons_per_atom": 4.9, "centre_eV": -3.62, "lower_mark_eV": -4.4, "upper_mark_eV": -2.9}}, "shares_within_0.3_eV_of_the_valence_band_top_percent": {"Ce 4f": 98, "the rest": 1}, "shares_within_0.3_eV_of_the_conduction_band_bottom_percent": {"Ac 6d": 31, "Ce 5d": 25, "O 2p": 7, "Ce 4f": 3, "Ac 5f": 1, "the rest": 33}, "shares_of_the_highest_filled_state_percent": {"Ce 4f": 99}, "shares_of_the_lowest_empty_state_percent": {"Ac 6d": 23, "Ce 5d": 12, "O 2p": 5, "the rest": 60}}, "structure": {"cell": {"a": 6.513, "b": 3.756, "c": 6.608, "beta": 109.24}, "sites": [["K", "1a", 0, 0, 0], ["K", "1e", 0.5, 0.5, 0], ["Ce", "1f", 0, 0.5, 0.5], ["Ac", "1g", 0.5, 0, 0.5], ["O", "2m", 0.2228, 0, 0.6937], ["O", "2n", 0.2572, 0.5, 0.3041]], "relaxed_in": "r²SCAN+U (U = 1 eV on Ce)", "starting_structure": "a calculated one from the Alexandria database"}, "ground_state": {"method": "r²SCAN+U", "program": "dft", "energy_above_hull_meV_per_atom": 10, "magnetic_order": "antiferromagnetic", "kind_of_order_is_decided_in_this_method": false}, "notes_on_the_results": {"notes": ["The highest energy at which K 3p holds most of the states is −14.83 eV, with no empty range between that and the next filled states.", "The remaining notes are on the crystal's structure and ground state.", "The magnetic order is undecided, since the lowest states are too close to rank with confidence.", "The gap depends on the order: in r²SCAN+U and on the same k-points, another state, with a net moment of 1.0 μB per formula unit, has a gap that is 0.08 eV narrower.", "The electrons with a U may settle in several states, and this is the lowest that a search found in this cell."]}, "run_times": {"this_property": ["r²SCAN+U single point with density of states (16 atoms, 4×4×4 k-mesh, 9×9×9 k-mesh for the density of states, spin-polarised): 88 s on 16 vCPUs (Intel Xeon)."]}}